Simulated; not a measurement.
{"formula": "Pd6GaGe", "space_group": "I-42m", "property": "electric field gradients and quadrupole couplings", "method": {"name": "r²SCAN", "program": "our DFT code", "known_error": "In our tests on 74 crystals, 83 quadrupole couplings of various elements lay typically 10% from the measured ones, and within 25% four times in five, though small ones can be far off."}, "notes": ["The gradients are for atoms at rest. Vzz is the tensor's principal value of largest size. A coupling is the size of eQVzz/h, for the isotope's tabulated quadrupole moment Q (Stone, IAEA, INDC(NDS)-0833, 2021). A site's number counts its element's sites in the structure's order."], "caution": "Some of these results are doubtful; see the notes after them.", "values": {"sites": {"Pd1": {"Vzz_1e21_V_per_m2": -7.79, "asymmetry": 0.25, "isotope": "105Pd", "quadrupole_coupling_size_MHz": 124, "highest_NQR_line_MHz": 36.9}, "Pd2": {"Vzz_1e21_V_per_m2": 6.38, "asymmetry": 0.85, "isotope": "105Pd", "quadrupole_coupling_size_MHz": 102, "highest_NQR_line_MHz": 27.6}, "Ga": {"Vzz_1e21_V_per_m2": -4.57, "asymmetry": 0.0, "Vzz_axis": "along c", "isotope": "69Ga", "quadrupole_coupling_size_MHz": 18.9, "highest_NQR_line_MHz": 9.45}, "Ge": {"Vzz_1e21_V_per_m2": -6.0, "asymmetry": 0.0, "isotope": "73Ge", "quadrupole_coupling_size_MHz": 28.4, "highest_NQR_line_MHz": 4.74}}}, "structure": {"cell": {"a": 5.408, "c": 8.097}, "sites": [["Pd", "4c", 0, 0.5, 0], ["Pd", "8i", 0.192, 0.192, 0.254], ["Ga", "2a", 0, 0, 0], ["Ge", "2b", 0, 0, 0.5]], "relaxed_in": "r²SCAN", "starting_structure": "a guess, made by putting other elements into another crystal's structure, and relaxing or resizing it with learned potentials"}, "ground_state": {"method": "r²SCAN", "program": "our DFT code", "energy_above_hull_meV_per_atom": 15, "magnetic_order": "none"}, "notes_on_the_results": {"notes": ["By Löwdin's projections, Ga's p orbital along the axis of Vzz holds 0.75 electrons, and the two across it 0.69 each on average. These counts move charge from anions to cations, so they compare only between sites with like neighbours, and to about 0.03 electron. In our tests an imbalance of under 0.2 electron followed the gradient poorly.", "The gradient at Pd1 and Pd2 is what is left of large parts that cancel. In our repeats of gradients over 0.3 × 10²¹ V/m² that passed our other checks, our DFT code's and VASP's sizes differed by over a quarter at 3 of 36 sites of Pd and 12 of 55 of Pt.", "At Pd1, Pd2 and Ge, a coarser mesh of k-points may change the gradient by up to a quarter, or by 0.04 × 10²¹ V/m² where it is small.", "Where the asymmetry is near 1, Vzz's sign and axis say little."]}, "run_times": {"this_property": ["Our DFT code, r²SCAN single point with electric field gradients (8 atoms, 15×15×15 k-mesh): 19 s on 16 vCPUs (AMD EPYC).", "Our DFT code, r²SCAN single point with electric field gradients (8 atoms, 12×12×12 k-mesh): 32 s on 4 vCPUs (AMD EPYC).", "Our DFT code, r²SCAN single point (8 atoms, 9×9×9 k-mesh): 27 s on 4 vCPUs (AMD EPYC).", "Together these used 9.0 vCPU-minutes."]}}